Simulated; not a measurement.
{"formula": "CaAc2RhO6", "space_group": "P2_1/c", "property": "magnetic ground state among collinear orders", "method": {"name": "r²SCAN", "program": "dft", "known_error": "On insulators without a U in our tests, it told rightly whether a magnet has a net moment or is an antiferromagnet in 124 of 135, missed measured ordered moments by 0.4 μB on average, and gave an order to 9 of 22 that really have none."}, "notes": ["The moments are spins alone, and a site's is that within a sphere whose radius is about 0.4 of its atom's shortest bond. That holds only a third to three quarters of a 4d or 5d ion's spin.", "A label such as O1 counts that element's sites, in the structure's order.", "The values with spin–orbit coupling rest on a further run, with no atom moved and the spins started along c. All the others leave it out.", "The magnetic orders were compared without spin–orbit coupling, which is strong on Rh, and can change which is lowest."], "caution": "Some of these results are doubtful; see the notes after them.", "values": {"magnetic_order": "ferromagnetic", "kind_of_order_is_decided_in_this_method": true, "net_moment_μB_per_formula_unit": 1.0, "magnetisation_T": 0.082, "site_moments_μB": {"Rh": 0.55, "O1": 0.08, "O3": 0.06}, "with_spin_orbit": {"sizes_of_spin_moments_μB": {"Rh": 0.54}, "net_spin_moment_μB_per_formula_unit": 0.98}, "without_it_on_the_same_k_points": {"sizes_of_spin_moments_μB": {"Rh": 0.55}, "net_spin_moment_μB_per_formula_unit": 1.0}, "list_of_orders": [{"order": "parallel spins", "energy_meV_per_magnetic_atom": 0}, {"order": "spins opposed in 2/5 of the Rh–Rh pairs at 5.85 Å and none at 5.94 Å", "energy_meV_per_magnetic_atom": 3.7}, {"order": "spins opposed in 3/5 of the Rh–Rh pairs at 5.85 Å and none at 5.94 Å", "energy_meV_per_magnetic_atom": 3.9}, {"order": "spins opposed in 3/5 of the Rh–Rh pairs at 5.85 Å and all at 5.94 Å", "energy_meV_per_magnetic_atom": 4.9}]}, "structure": {"cell": {"a": 5.839, "b": 5.936, "c": 10.068, "beta": 125.31}, "sites": [["Ca", "2a", 0, 0, 0], ["Rh", "2d", 0.5, 0, 0.5], ["Ac", "4e", 0.2611, 0.0449, 0.7494], ["O", "4e", 0.1822, 0.0229, 0.2669], ["O", "4e", 0.2676, 0.6979, 0.0466], ["O", "4e", 0.3567, 0.2267, 0.0467]], "relaxed_in": "r²SCAN", "starting_structure": "a calculated one from the Alexandria database"}, "ground_state": {"method": "r²SCAN", "program": "dft", "energy_above_hull_meV_per_atom": 0}, "notes_on_the_results": {"notes": ["By their coarse meshes of k-points, the list's energies can be several meV off.", "This is the lowest state found from nine collinear starts. The list's distances and energies, per Rh, are from rougher runs with fewer k-points, on the structure relaxed from parallel spins. With the full k-points, and relaxed only where that promised a gain, the best other state (spins opposed in 3/5 of the pairs at 5.85 Å and none at 5.94 Å) lies 3.8 meV per Rh higher. The list leaves out further states, from +5.0 up.", "Without a U, the gap in r²SCAN of a compound with moments on an open d shell can be several times too narrow."]}}